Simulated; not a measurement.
{"material": "amorphous SiO₂/largely crystalline HfO₂ with an oxide layer of 75% B and 25% Pm", "family": "dipole layers between amorphous silica and largely crystalline hafnia", "design": {"dopant": "B", "codopant": "Pm", "share": 25}, "added_cations_1e14_per_cm2": {"B": 5.44, "Pm": 1.81}, "method": "Learned potentials made this structure. NEP89 quenched the two films, and PET-MAD relaxed them, and then, with every mass set to 25 u, melted the middle of the stack at 5000 K, held it at 3200 K for 4.5 ps, cooled it to 1400 K in 9 ps and then to 100 K, and relaxed it. r²SCAN in our DFT code at 500 eV (PAW, Γ point, dipole correction) then relaxed it for up to 12 steps, towards 0.12 eV/Å. Atoms tagged 0 stayed where the potentials put them, and those tagged 2 moved as one body. The undoped stacks' and crystalline oxides' values were calculated beforehand in our DFT code, with the same PAW files. A threshold shift is the vacuum step of a blank, which is the same stack with a layer of HfO₂, less this stack's. The learned potential is poor for open 4f shells, so it melted La in place of Pm, and only the DFT relaxation tells the two apart. There Pm is trivalent, with its 4f electrons held in the core, so their levels are left out of the gap.", "check_against_measurements": "This method missed its check: for six elements, differences between mean shifts were 0.32 V off, where 0.25 was allowed and predicting no change gives 0.44. That supports a large change's direction, and not its size. The other quantities are unchecked. No measured shift was compared for B. No measured shift was compared for Pm.", "limits": "There is no silicon channel, gate metal or fixed charge, and the layer was put at the interface by hand. The potentials have no explicit long-range electrostatics. PET-MAD's energies favour large dipoles more than r²SCAN's do, so it probably exaggerates differences between layers. The slab's free faces can set its gap. The melt's height is fixed by an assumed volume for each oxide, which the added thickness mostly repeats.", "note": "This is one small glass. Its step scatters from glass to glass by 0.6 to 1.2 V, depending on the layer, so only the mean of many is a prediction. A state's shares are as our DFT code divides it among the atoms, and another division would give other shares.", "caution": "Some of these results are doubtful; see the notes after them.", "zero_of_the_shifts": "The blank only adds HfO₂ to HfO₂, which should shift nothing, yet its vacuum step lies 0.26 ± 0.05 V from that of the stack with no layer, for an unknown cause. So the zero of these shifts is unsure by about that much, and those from the blank were mostly more negative than the measured ones.", "threshold_shift_of_all_cells_V": {"mean": -0.311, "standard_error": 0.077, "cells": 128, "mean_from_the_stack_with_no_layer": -0.047}, "r2SCAN": {"vacuum_step_hafnia_less_silica_eV": -1.633, "slab_gap_eV": 3.31, "highest_filled_state_shares": {"O": 0.94, "Si": 0.02, "Hf": 0.01, "B": 0.0, "Pm": 0.02}, "lowest_empty_state_shares": {"O": 0.38, "Si": 0.0, "Hf": 0.62, "B": 0.0, "Pm": 0.0}, "threshold_shift_V": 1.179, "largest_force_left_eV_per_angstrom": 0.103, "dopants": {"B": {"effective_coordination_number": 2.98, "oxygen_bond_angstrom": 1.368, "share_of_its_oxygens_on_Si": 0.19, "share_of_its_oxygens_on_Hf": 0.69}, "Pm": {"effective_coordination_number": 3.74, "oxygen_bond_angstrom": 2.266, "share_of_its_oxygens_on_Si": 0.67, "share_of_its_oxygens_on_Hf": 0.33}}, "Si_O_Si_bridges": 39, "oxygens_on_one_Si": 18, "O_O_bonds": 0}, "structure_from_the_learned_potentials": {"cell_angstrom": [10.5, 10.5, 29.0], "elements": "O O Si Si Si O O O Si O O Si O O Si O Si O Si Si O O O O O Si O Si O O O O Si O Si Si O O Si O O O O Si O O O O O O Si O O Si O O O O O O Si O Si O Si Si O O O Si Si O O O O O O O Hf O O Hf O Hf O Hf Hf O Hf O Hf Hf O O Hf O O O Hf O O O O O O Hf O O Hf O O Hf O O Hf O Hf O Hf O Hf Hf Hf O Hf O Hf O O O Hf O O O O O O O O O Hf O O Hf O O B O O O O O B O O B B Pm B B Pm O O O", "tags": "11100011100110011011101000011110000000100010011110101111001111101011100022111121112122111221121122212221122111211111211112212211121212112211111211111111111111111111", "positions_angstrom": [[3.82, 0.132, 10.296], [9.48, 0.889, 10.572], [0.522, 5.68, 11.017], [5.177, 0.056, 6.935], [10.236, 8.836, 7.321], [8.065, 0.122, 8.634], [3.077, 2.87, 12.955], [1.371, 0.208, 10.616], [7.686, 9.877, 18.627], [1.141, 4.42, 7.715], [4.697, 5.555, 5.755], [2.045, 3.137, 11.758], [9.785, 1.672, 20.14], [2.021, 5.082, 5.35], [1.091, 3.98, 6.148], [0.117, 6.936, 11.885], [4.013, 8.748, 13.741], [6.965, 6.523, 6.898], [9.114, 10.085, 9.726], [4.826, 4.684, 9.608], [1.105, 6.207, 9.574], [5.476, 10.496, 8.498], [7.87, 7.003, 9.237], [4.266, 1.364, 6.536], [8.49, 2.088, 6.906], [3.159, 6.142, 5.88], [2.283, 10.496, 5.565], [5.402, 10.405, 10.064], [1.688, 4.717, 11.636], [2.566, 2.463, 10.346], [4.993, 6.006, 10.574], [9.384, 10.019, 6.525], [2.674, 8.983, 6.078], [4.204, 9.258, 6.656], [2.622, 1.268, 6.548], [8.585, 3.684, 6.562], [8.774, 4.814, 7.742], [2.877, 6.382, 7.468], [2.513, 0.956, 9.756], [6.706, 0.15, 6.329], [2.934, 7.616, 5.197], [1.292, 8.655, 6.91], [8.84, 1.789, 15.14], [8.154, 0.487, 7.056], [1.854, 2.555, 5.97], [5.992, 8.898, 10.278], [3.255, 4.656, 9.282], [6.036, 1.236, 16.045], [5.339, 3.442, 10.537], [9.471, 7.399, 7.128], [6.434, 2.563, 11.395], [7.084, 4.106, 5.971], [6.934, 7.093, 11.773], [0.25, 0.888, 11.596], [6.392, 2.511, 13.036], [4.414, 7.985, 12.367], [10.009, 3.853, 5.716], [5.543, 4.683, 8.118], [0.858, 7.079, 14.712], [8.5, 9.004, 10.821], [7.302, 7.949, 10.434], [5.246, 5.73, 13.321], [10.266, 1.347, 15.814], [2.164, 1.002, 8.108], [5.348, 6.676, 12.01], [2.068, 5.464, 8.531], [0.606, 2.399, 12.018], [6.264, 1.019, 10.879], [9.264, 10.13, 18.444], [8.352, 6.4, 7.761], [6.032, 5.204, 6.645], [10.206, 9.215, 8.902], [9.354, 3.22, 22.159], [1.848, 10.081, 21.54], [1.657, 3.496, 18.796], [10.033, 5.104, 20.0], [8.386, 6.516, 14.06], [1.171, 1.835, 15.179], [3.29, 8.481, 21.988], [9.738, 7.18, 16.898], [3.341, 2.091, 17.88], [0.034, 8.98, 17.304], [9.932, 8.565, 23.803], [5.8, 3.42, 20.919], [1.879, 1.486, 23.465], [3.06, 1.444, 21.802], [7.053, 2.641, 14.905], [4.945, 5.548, 20.805], [5.845, 9.67, 15.681], [4.108, 3.263, 21.955], [8.665, 1.302, 21.954], [0.488, 0.012, 19.898], [1.993, 8.205, 16.341], [6.789, 4.637, 22.699], [5.867, 10.424, 20.953], [2.883, 8.095, 20.103], [9.745, 6.915, 21.918], [7.191, 7.628, 23.73], [5.916, 6.501, 22.778], [4.74, 1.63, 20.264], [9.859, 10.056, 21.664], [1.483, 3.437, 21.665], [1.96, 8.532, 23.619], [7.656, 4.064, 20.201], [6.959, 0.746, 19.14], [0.605, 6.807, 23.378], [1.702, 6.696, 21.68], [7.344, 6.215, 18.521], [5.997, 7.089, 19.646], [6.775, 1.902, 21.709], [1.871, 4.912, 23.688], [8.419, 5.632, 17.004], [9.703, 4.723, 10.744], [7.856, 3.271, 10.991], [10.165, 3.287, 18.746], [7.258, 8.885, 19.875], [8.698, 5.124, 21.92], [10.292, 1.859, 17.383], [5.065, 1.121, 18.202], [8.159, 4.465, 15.168], [0.714, 6.718, 19.915], [3.002, 5.057, 21.979], [0.49, 3.269, 23.359], [4.669, 9.874, 19.28], [8.361, 8.424, 22.325], [9.874, 1.304, 23.647], [1.272, 5.978, 16.477], [6.822, 6.579, 15.836], [2.122, 1.436, 19.878], [7.358, 10.218, 22.323], [3.354, 8.664, 18.201], [9.895, 5.095, 23.7], [7.048, 9.358, 17.256], [5.375, 8.272, 21.541], [7.41, 6.743, 21.322], [10.455, 8.424, 19.585], [3.92, 6.648, 23.04], [4.286, 10.405, 22.227], [4.753, 7.262, 18.108], [1.56, 9.887, 18.265], [4.889, 5.716, 15.265], [4.263, 10.097, 16.892], [8.18, 3.724, 17.906], [0.666, 10.154, 23.253], [2.389, 8.742, 13.965], [10.452, 10.477, 12.848], [1.787, 8.042, 14.972], [8.668, 4.432, 12.883], [10.349, 4.718, 17.081], [5.972, 3.289, 18.79], [4.666, 7.929, 15.025], [5.48, 3.857, 15.5], [7.259, 3.731, 18.916], [10.243, 10.161, 15.789], [2.997, 5.318, 15.74], [7.461, 7.272, 14.826], [2.384, 2.36, 18.824], [3.335, 2.033, 14.948], [8.421, 5.122, 13.997], [8.758, 4.15, 11.517], [9.768, 8.453, 13.212], [7.367, 8.582, 14.574], [1.795, 6.599, 18.272], [4.631, 10.228, 14.003]]}, "structure_after_r2SCAN": {"cell_angstrom": [10.5, 10.5, 29.0], "elements": "O O Si Si Si O O O Si O O Si O O Si O Si O Si Si O O O O O Si O Si O O O O Si O Si Si O O Si O O O O Si O O O O O O Si O O Si O O O O O O Si O Si O Si Si O O O Si Si O O O O O O O Hf O O Hf O Hf O Hf Hf O Hf O Hf Hf O O Hf O O O Hf O O O O O O Hf O O Hf O O Hf O O Hf O Hf O Hf O Hf Hf Hf O Hf O Hf O O O Hf O O O O O O O O O Hf O O Hf O O B O O O O O B O O B B Pm B B Pm O O O", "tags": "11100011100110011011101000011110000000100010011110101111001111101011100022111121112122111221121122212221122111211111211112212211121212112211111211111111111111111111", "positions_angstrom": [[3.794, 0.086, 10.286], [9.454, 0.811, 10.618], [0.452, 5.511, 10.946], [5.177, 0.056, 6.935], [10.236, 8.836, 7.321], [8.065, 0.122, 8.634], [3.022, 2.706, 13.002], [1.358, 0.134, 10.573], [7.56, 9.37, 18.286], [1.141, 4.42, 7.715], [4.697, 5.555, 5.755], [1.982, 3.016, 11.82], [9.66, 1.102, 19.76], [2.021, 5.082, 5.35], [1.091, 3.98, 6.148], [-0.138, 6.724, 11.758], [3.798, 8.404, 13.503], [6.965, 6.523, 6.898], [9.083, 10.044, 9.727], [4.806, 4.521, 9.564], [1.136, 6.175, 9.609], [5.476, 10.496, 8.498], [7.869, 6.953, 9.235], [4.266, 1.364, 6.536], [8.49, 2.088, 6.906], [3.159, 6.142, 5.88], [2.283, 10.496, 5.565], [5.36, 10.301, 10.045], [1.586, 4.593, 11.698], [2.503, 2.413, 10.38], [5.11, 5.726, 10.603], [9.384, 10.019, 6.525], [2.674, 8.983, 6.078], [4.204, 9.258, 6.656], [2.622, 1.268, 6.548], [8.585, 3.684, 6.562], [8.774, 4.814, 7.742], [2.877, 6.382, 7.468], [2.492, 0.922, 9.752], [6.706, 0.15, 6.329], [2.934, 7.616, 5.197], [1.292, 8.655, 6.91], [8.681, 1.339, 14.885], [8.154, 0.487, 7.056], [1.854, 2.555, 5.97], [5.915, 8.777, 10.201], [3.235, 4.605, 9.263], [5.785, 0.956, 15.708], [5.264, 3.178, 10.374], [9.471, 7.399, 7.128], [6.415, 2.417, 11.256], [7.084, 4.106, 5.971], [6.916, 7.021, 11.743], [0.245, 0.721, 11.608], [6.386, 2.447, 12.901], [4.322, 7.672, 12.177], [10.009, 3.853, 5.716], [5.543, 4.683, 8.118], [0.556, 6.674, 14.493], [8.427, 8.953, 10.801], [7.243, 7.876, 10.404], [5.341, 5.569, 13.376], [10.097, 0.771, 15.486], [2.164, 1.002, 8.108], [5.389, 6.432, 12.018], [2.068, 5.464, 8.531], [0.581, 2.216, 12.11], [6.281, 0.831, 10.895], [9.14, 9.529, 18.07], [8.352, 6.4, 7.761], [6.032, 5.204, 6.645], [10.206, 9.215, 8.902], [9.204, 2.634, 21.735], [1.698, 9.494, 21.116], [1.507, 2.93, 18.38], [9.814, 4.526, 19.601], [8.351, 6.282, 13.852], [1.043, 1.205, 14.928], [3.14, 7.894, 21.564], [9.615, 6.613, 16.808], [3.246, 1.576, 17.487], [-0.058, 8.414, 16.936], [9.782, 7.978, 23.379], [5.677, 2.815, 20.551], [1.729, 0.899, 23.041], [2.91, 0.858, 21.378], [6.978, 2.421, 14.771], [4.78, 4.976, 20.385], [5.72, 9.394, 15.274], [3.958, 2.676, 21.531], [8.515, 0.715, 21.53], [0.357, -0.534, 19.494], [1.898, 7.662, 16.029], [6.639, 4.05, 22.275], [5.723, 9.829, 20.57], [2.921, 7.507, 19.655], [9.595, 6.328, 21.494], [7.041, 7.041, 23.306], [5.766, 5.914, 22.354], [4.597, 1.023, 19.881], [9.709, 9.469, 21.24], [1.333, 2.85, 21.241], [1.81, 7.946, 23.195], [7.532, 3.415, 19.791], [6.902, 0.23, 18.904], [0.455, 6.22, 22.954], [1.552, 6.11, 21.256], [7.063, 5.558, 18.22], [5.735, 6.542, 19.23], [6.606, 1.33, 21.41], [1.721, 4.325, 23.264], [8.262, 5.13, 16.727], [9.759, 4.46, 10.471], [7.797, 3.123, 10.741], [10.013, 2.718, 18.349], [7.127, 8.283, 19.439], [8.548, 4.538, 21.496], [10.148, 1.222, 17.074], [4.994, 0.619, 17.842], [8.207, 4.158, 14.839], [0.509, 6.12, 19.502], [2.852, 4.47, 21.555], [0.34, 2.682, 22.935], [4.653, 9.252, 18.843], [8.211, 7.837, 21.901], [9.724, 0.717, 23.223], [1.13, 5.412, 16.142], [6.861, 6.367, 15.676], [2.005, 0.874, 19.451], [7.208, 9.631, 21.899], [3.266, 8.168, 17.754], [9.745, 4.508, 23.276], [6.81, 9.099, 16.9], [5.225, 7.686, 21.117], [7.239, 6.169, 20.89], [10.413, 7.892, 19.227], [3.77, 6.061, 22.616], [4.136, 9.818, 21.802], [4.603, 6.631, 17.465], [1.472, 9.325, 17.88], [4.827, 5.525, 15.371], [4.112, 9.693, 16.524], [8.002, 3.128, 17.47], [0.516, 9.567, 22.829], [2.191, 8.216, 13.67], [10.475, 10.178, 12.756], [1.589, 7.533, 14.675], [8.688, 4.303, 12.564], [10.209, 4.138, 16.738], [5.818, 2.672, 18.414], [4.541, 7.691, 14.8], [5.689, 3.78, 15.587], [7.105, 3.127, 18.506], [10.005, 9.578, 15.423], [2.917, 4.93, 15.487], [7.422, 6.999, 14.609], [2.26, 1.813, 18.411], [3.166, 1.451, 14.756], [8.415, 4.899, 13.708], [8.758, 3.959, 11.229], [9.548, 8.246, 13.019], [7.266, 8.308, 14.291], [1.666, 5.958, 17.946], [4.291, 9.946, 13.72]]}, "notes_on_the_results": {"known_limit": "Where our DFT code holds a lanthanide's 4f shell in the core, it uses pslibrary's PAW files with an added f projector. That projector was set by agreement with VASP, so a repeat in VASP isn't wholly independent. "}, "run_times": ["melt and quench of 2 cells with the learned potential PET-MAD, 64 runs (164 atoms): 3,337 to 7,454 s each on 4 vCPUs (AMD EPYC).", "r²SCAN relaxation in our DFT code, 128 runs (164 atoms): 127 to 736 s each on 16 vCPUs (AMD EPYC, Intel Xeon).", "HSE06 single point in our DFT code, 4 runs (164 atoms): 388 to 731 s each on 16 vCPUs (AMD EPYC, Intel Xeon)."]}